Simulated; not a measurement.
{"formula": "SrCuO2", "space_group": "P4/mmm", "property": "barrier to an atom's migration", "of": {"atom": "O", "mechanism": "interstitial", "path": "the easiest that leads in all three directions"}, "method": {"name": "r²SCAN in a supercell, on paths from nudged elastic bands in the learned potential PET-OMat", "program": "The DFT code, with UPET 0.3.1 and ASE 3.30 for the paths", "known_error": ""}, "notes": ["The barrier is the least energy, above the lowest form of one isolated interstitial, at which the hops that were found join into one network in three directions. The energy to make the interstitial, its binding to other defects, and zero-point motion are left out.", "The potential's own figures, the hops' lengths and the size corrections come from structures that the learned potential PET-OMat relaxed and DFT didn't. The potential was trained on PBE.", "Each energy has its own size correction, for the strain between the defect and its periodic copies, which the potential finds in a cell of 256 atoms.", "The search follows a limited number of forms and hops, and can miss a lower path.", "Fixed settings of the search for hops, unless a run says otherwise: BFGS relaxes the defect's forms to 0.015 eV/Å or for 150 steps, whichever comes first. Each hop is first relaxed halfway along, in up to 5 of the roomiest ways past the atoms in between. Only hops that may bear on a barrier, and a few more, get a band, by one of those ways. Another way gets one only if its middle lies below that band's top, so a lower way can be missed. A band starts with 5 to 9 images between its ends, and has springs of 1 eV/Å² and the improved tangent. FIRE moves it to 0.3 eV/Å or for 25 steps, and then, with its top image climbing and looser limits for the others, to 0.04 eV/Å or for 80 steps. A band that passes a resting place is split there. A top image that hasn't settled is then moved on its own, by BFGS. A hop is given up if its ends relax to other places, if over 0.12 eV/Å is left on its top image, or if an atom jumps over 2.2 Å between images. In a larger cell BFGS relaxes each form and saddle to 0.01 eV/Å or for 110 steps, with a saddle kept from moving along its unstable mode, or along its band if none is found. It counts as lost there if its fastest atom's distance to one of its 4 nearest neighbours changes by over 0.3 Å. Any band still running 120 minutes into the search is stopped, and so is any relaxation at 180 minutes.", "Fixed settings of the denser bands in PET-OMat: up to 12 hops that still have no saddle, and may decide the easiest path or the barrier that was asked for, get such bands from two starts, and keep the lower. Those have 7 to 35 images between their ends, whatever number the run has set, and springs of 5 eV/Å². FIRE moves them whole for up to 250 steps, and only then do their top images climb, by BFGS. They are given up 220 minutes into the search, and in this potential the search's other two limits on time are 180 minutes longer than usual.", "Fixed settings of DFT's correction of a hop: it takes up to 10 quasi-Newton steps, which start from the potential's force constants and move no atom over 0.2 Å. They end once the next is predicted to change the energy by under 0.02 eV, or 0.06 after the last that is allowed, and that change is added. A saddle whose first forces reach 0.15 eV/Å (rms) is also tested by a step off it, if any step is left.", "The remaining notes are on the crystal's structure and ground state.", "Without a U, r²SCAN can turn an insulating oxide or halide with moments into a metal.", "r²SCAN can give a metal moments that are too large, or that the real one lacks, and can choose the wrong order."], "caution": "Some of these results are doubtful; see the notes after them.", "structure": {"cell": {"a": 3.909, "c": 3.445}, "sites": [["Sr", "1a", 0, 0, 0], ["Cu", "1d", 0.5, 0.5, 0.5], ["O", "2e", 0, 0.5, 0.5]], "relaxed_in": "r²SCAN", "starting_structure": "a calculated one from the Open Quantum Materials Database"}, "values": {"barrier_in_all_three_directions_eV": 1.41, "hops_calculated_in_DFT": [{"between": "two like interstitial sites", "atoms_move_in_step": false, "atoms_move_by_Å": [2.6, 2.6], "saddle_above_the_lowest_form_eV": 1.34}, {"between": "two like interstitial sites", "atoms_move_in_step": false, "atoms_move_by_Å": [2.61, 2.6], "saddle_above_the_lowest_form_eV": 1.41}, {"between": "two like interstitial sites", "length_Å": 3.91, "direction": "along a", "saddle_above_the_lowest_form_eV": 1.6}], "neighbours_of_the_atom_that_moves_farthest": {"at_the_limiting_saddle": "1 Cu at 1.77 Å, 1 more Cu at 2.17 Å and 2 Sr at 2.33 Å", "nearest_other_atom_there": "O at 2.57 Å", "nearest_Cu_there_had_they_not_moved": "1.68 Å"}, "size_correction_in_the_barrier_eV": -0.01, "by_the_learned_potential_alone": {"barrier_in_all_three_directions_eV": 1.43, "energies_along_the_limiting_hop_without_size_correction_eV": [0.0, 0.36, 1.15, 1.44, 1.37, 1.44, 1.16, 0.38, 0.0], "limiting_hop_bows_by_Å": 0.4}}, "ground_state": {"method": "r²SCAN", "program": "dft", "energy_above_hull_meV_per_atom": 9, "magnetic_order": "antiferromagnetic"}, "notes_on_the_results": {"notes": ["The supercell has 128 atoms and repeats every 11.1 Å, with the crystal's lattice held. The interstitial is neutral, since the crystal comes out as a metal. If the real one has a gap, its interstitial may be charged, and have another barrier.", "As the potential relaxes it, without DFT, the interstitial is at (0.50, 0.50, 0.00), with 2 Cu at 1.86 Å, 4 Sr at 2.63 Å and 8 O at 2.75 Å.", "For the interstitial, DFT's energy is that of a structure which the potential relaxed and DFT didn't, since DFT's forces on it were already small.", "In the potential, and before any correction for the cell's size, the limiting hop has a resting place on the way, 0.08 eV below the saddle.", "The supercell's net moment is 0.0 μB with the interstitial at rest, and 0.3 at the saddle. Each was started from one pattern of spins, and other states of the spins or orbitals, which weren't searched, could shift the barrier.", "On the potential's interstitial and saddle, r²SCAN found forces of 0.07 eV/Å (rms). Relaxing the saddle in r²SCAN moved atoms by up to 0.05 Å. That took 1 step for the saddle.", "Of 5 candidate hops, the potential has a finished band for 4. With no correction for the cell's size, it has the limiting hop's top at 1.44 eV. The lowest hop that this calculation left to the potential is one of 3.45 Å along c, with its top at 1.61 eV. Those with no finished band include one in which 2 atoms move, by 2.61 and 2.60 Å, whose roughly relaxed middle lies at 2.26 eV.", "The easiest path, which crosses the crystal along c, takes 1.34 eV, by a calculation that rests partly on structures which only the potential relaxed.", "To the potential this lattice is squeezed, with a mean pressure of 3.6 GPa, which can shift its own values. PET-OMat takes no spins as input, and learned mostly from parallel ones.", "In the supercell the potential has 1.44 eV for the saddle that limits its own easiest path, and on the same structures, with no atom moved, a second potential, MACE-MPA-0, has 1.46 eV.", "The remaining notes are on the crystal's structure and ground state.", "The crystal lies 9 meV per atom above another structure of this formula, one from the Materials Project in space group Cmcm."]}, "run_times": {"this_property": ["The learned potential PET-OMat, relaxations and nudged elastic bands for an interstitial's hops, then single points of the smaller cell in MACE-MPA-0 (129 atoms, at least 4 paths, minima and saddles relaxed again with 257 atoms): 3.0 h on 16 vCPUs (AMD EPYC).", "The learned potential PET-OMat, finite-difference Hessian to precondition DFT's steps, 4 runs (129 atoms): 1.9 to 2.8 min each on 4 vCPUs (AMD EPYC), summing to 10 min.", "r²SCAN single point, 7 runs (129 atoms, 36 k-points, spin-polarised): 5.0 to 8.2 min each on 16 vCPUs (AMD EPYC), summing to 50 min.", "Together these used 62 vCPU-hours."]}}